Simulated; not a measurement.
{"formula": "Cs3Cu2I5", "space_group": "Pnma", "property": "relaxed structure and ground state", "method": {"name": "BEEF-vdW", "program": "VASP 6.6.1", "in_general": "The crystal is relaxed with density functional theory in VASP, a plane-wave PAW code, using BEEF-vdW, a nonlocal van der Waals functional that was trained on molecules, solids and surfaces, with spin. DFT starts from a learned potential's guess (PET-MAD or PET-OMat) where that lies near the starting structure, and from the starting structure too where the guess goes far. A few collinear magnetic orders are tried wherever a moment survives, and the relaxation keeps the starting symmetry unless such an order lowers it. All this is at 0 K, for perfectly ordered crystals, without zero-point energy, spin–orbit coupling or a Hubbard U. VASP gives the energies, forces and stresses, and our own optimiser moves the atoms and the cell, with the stress corrected for the finite cutoff.", "caveats": ["Spin–orbit coupling, which is left out, may narrow this gap. In our tests on 207 iodides, pooled over methods from PBE and r²SCAN to hybrids and G₀W₀, it took 0.2 eV off the gap in the median, and up to 0.5."]}, "structure": {"cell": {"a": 10.636, "b": 11.984, "c": 14.852}, "sites": [["Cs", "4c", 0.0909, 0.25, 0.0478], ["Cs", "8d", 0.0484, 0.5127, 0.3236], ["Cu", "4c", 0.2089, 0.25, 0.4581], ["Cu", "4c", 0.2483, 0.25, 0.6289], ["I", "4c", 0.1659, 0.25, 0.7912], ["I", "4c", 0.2945, 0.25, 0.2927], ["I", "4c", 0.4658, 0.25, 0.0129], ["I", "8d", 0.192, 0.5614, 0.0534]], "relaxed_in": "BEEF-vdW", "starting_structure": "a measured one from the Crystallography Open Database", "before_relaxation": {"space_group": "Pnma", "cell": {"a": 10.174, "b": 11.653, "c": 14.362}, "sites": [["Cs", "4c", 0.0948, 0.25, 0.0506], ["Cs", "8d", 0.0524, 0.5103, 0.3217], ["Cu", "4c", 0.2125, 0.25, 0.4527], ["Cu", "4c", 0.2409, 0.25, 0.6299], ["I", "4c", 0.1574, 0.25, 0.7931], ["I", "4c", 0.3012, 0.25, 0.2837], ["I", "4c", 0.4682, 0.25, 0.0108], ["I", "8d", 0.1918, 0.5609, 0.0516]]}}, "values": {"volume_Å3_per_atom": 47.32, "density_g_per_cm3": 4.07, "formation_energy_eV_per_atom": -1.069, "band_gap_eV": 2.4, "least_direct_gap_eV": 2.4, "magnetic_order": "none"}, "measured": ["Measured at an unlisted temperature: a = 10.174 Å, b = 11.653 Å and c = 14.362 Å (Jiang et al., RSC Advances, 2023; COD 7246300). The relaxed volume is 11.2% larger. In the measured cell, the relaxed fractional coordinates put every atom within 0.15 Å of its measured place."], "notes_on_the_results": {"notes": ["Relaxed Cs₃Cu₂I₅: space group Pnma, 40 atoms in the primitive cell, 47.32 Å³ per atom, 4.07 g/cm³", "Neighbours: Cs1 has 8 I at 3.88 to 4.23 Å and 1 Cu at 4.06 Å [CsI₈ triangular dodecahedron]. Cs2 has 9 I at 4.00 to 4.49 Å and 2 Cu at 4.10 and 4.31 Å. Cu1 has 1 Cu at 2.57 Å and 4 I (2 at 2.62 and 2 at 2.87 Å) [CuI₄ tetrahedron, angles 104 to 120°]. Cu2 has 3 I (1 at 2.56 and 2 at 2.60 Å) and 1 Cu at 2.57 Å [CuI₃, flat, with angles of 119 and 121°]. I1 and I3 have 1 Cu at 2.56 to 2.62 Å and 5 Cs at 3.89 to 4.19 Å. I2 has 1 Cu at 2.62 Å and 6 Cs at 3.94 to 4.49 Å. I4 has 2 Cu at 2.60 and 2.87 Å (56° apart) and 5 Cs at 3.88 to 4.48 Å.", "Formation energy: −1.069 eV per atom, from bcc Cs (space group Im-3m), fcc Cu (space group Fm-3m) and solid I₂ (space group Cmce).", "Magnetism: no moments survive from a start with parallel spins.", "Band gap (BEEF-vdW): 2.40 eV, direct, at Γ. Spin–orbit coupling, which is left out, may narrow this gap. In our tests on 207 iodides, pooled over methods from PBE and r²SCAN to hybrids and G₀W₀, it took 0.2 eV off the gap in the median, and up to 0.5."]}, "run_times": {"this_calculation": ["The learned potential PET-MAD, first guess at the structure, which DFT may not use (40 atoms): 18 s on 4 vCPUs (AMD EPYC).", "VASP, BEEF-vdW single point (40 atoms, 4 k-points, spin-polarised, light settings): 7.5 min on 32 vCPUs (Intel Xeon).", "The learned potential PET-OMat, finite-difference Hessian to precondition DFT's relaxation, 2 runs (40 atoms): 9 to 14 s each on 4 vCPUs (AMD EPYC).", "VASP, BEEF-vdW relaxation, 2 runs (40 atoms): 34 min (18 k-points, 3 steps) and 67 min (4 k-points, 15 steps) on 32 vCPUs (Intel Xeon).", "VASP, BEEF-vdW single point with band energies (40 atoms, 8 k-points, bands at 47 k-points): 33 min on 32 vCPUs (Intel Xeon).", "Together these used 75 vCPU-hours."]}}